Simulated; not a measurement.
{"series": "Selective deposition: a molecule's loss from a layer of BuSH [butanethiol] on bare TiN(100), by each co-reactant", "what_changes": "the co-reactant", "about": "These values are gathered from the members' own records, and the series may have further members that aren't given here. A pair of members is compared in the methods that have both. The methods disagree on it if two put it in opposite orders, each by more than any stated margin, and it's otherwise too close to tell if one is within that margin. Signs are counted likewise. A percentage is null where the mean size is within the margin. Agreement between methods doesn't show that they're right.", "quantities": [{"quantity": "the energy of the fastest reaction's top, from the reactants, in eV", "methods_and_checks": ["Each member is the first loss from one small, full layer, of a molecule from its better-held half (or of the nearest pairs, for a disulfide). A molecule's going back as it came is left out of the losses by heat. Which sorts were searched depends on what lies near those molecules, such as a proton of the face's, so a difference between members may be their packings' doing. A lower path, or another reaction altogether, may exist. Plane-wave PAW DFT on slabs in the DFT code. Learned potentials proposed the structures, r²SCAN+rVV10 converged them, and any other method is a single point on those. Energies have no zero-point terms. The fastest of the searched reactions is taken for each member, by transition-state theory at 250 °C and 10 Pa, so its sort can change along the series. No rate can exceed the gas's collisions with a site. A star marks what is bound to the surface, and an amorphous face is one small patch, whose sites may not be typical. A product can fall back until its by-product leaves, or until a further step uses it up, which is assumed to take a second. An H atom that splits off an arriving molecule on a metal is assumed not to return. This method's transition states missed our check against measurements: r²SCAN+rVV10 put 18 of 19, mostly of small molecules on silicon and metals, lower against the gas than experiments do, and was off by 0.38 eV on average (76% of their mean size, or 3.7 decades in a rate at 250 °C), and rev-vdW-DF2 by 0.30 eV (59%). A second check judged r²SCAN+rVV10's mean errors by pass marks that we fixed beforehand. Its measurements are mostly of small molecules, and its desorptions mostly of weakly bound ones, near 200 K. The 55 free-energy barriers to desorption from metals were 22% off, mostly too high, which passes, but is no better than guessing one value for all (rev-vdW-DF2 was 30% off, mostly too low, and misses). Without Au and Ag r²SCAN+rVV10's error is 32%, which would miss. The 31 on bare oxides and graphite were 18% off, which passes (rev-vdW-DF2 was 29% off, and misses). The 20 prefactors of desorption were 1.5 decades off, mostly too high, which only just passes, but is no better than guessing one value for all. The 16 free-energy barriers to a first reaction on metals were 26% off, mostly too low, which misses (rev-vdW-DF2 was 26% off, mostly too low, and misses). The 14 free-energy barriers to a layer's decomposition on metals were 51% off, mostly too high, which misses, and is no better than guessing one value for all (rev-vdW-DF2 was 50% off, and misses). The worst was four times too high, in a perfect layer that left its fragments no free site, and 3 more layers gave no value. The 10 chances that a precursor reacts at a collision were 4.2 decades off, too high in 8, which misses, and is no better than guessing one value for all (rev-vdW-DF2 was 4.0 decades off, too high in 8, and misses). About half of those references are our estimates from the dose that saturates a face, whereas the calculation is for its best site. The 12 chances that H₂ or CH₄ reacts at a collision with a metal were 1.6 decades off, too high in 12, which passes (rev-vdW-DF2 was 1.0 decades off, too high in 10, and passes). The 43 full layers' densities were 27% off, which misses. On metals the outcome was right for 42 of 43 molecules that react on heating, and 18 of 27 that leave whole, which misses. Another 5 of its slowest cases hadn't ended. No rate was checked for a precursor of Mo, Ru or Hf, on a native oxide, or for any precursor on a layer. These are calculated steps on ideal slabs, and no forecast of whether or where a film grows, even where the methods agree. A rule that we built on such steps called 22 of 50 published cases of selective deposition rightly (44%), where always saying “no selectivity” gets 25."], "members": [{"member": "H₂O [water]", "note": "C₄H₉S* + H₂O → BuSH + OH*. In r²SCAN+rVV10 its products lie 0.83 eV above that top, which can matter more to its rate. Its cell is the wider one. The face has rearranged under the bound molecule, in that 1 of its Ti–S bonds parted. The binding includes that, and no barrier to it was searched for. The layer is crowded, in that its weakest molecule gains up to 0.6 eV less than a lone one in r²SCAN+rVV10. Any one molecule's loss can relieve that, so a fast loss may only thin the layer. ", "r²SCAN+rVV10": -0.46, "rev-vdW-DF2": -0.28, "optB88-vdW": -0.36}]}, {"quantity": "the fastest reaction's effective free-energy barrier G at 250 °C and 10 Pa, in eV, such that its rate for a site is (kT/h) exp(−G/kT)"}]}